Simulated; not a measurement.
{"formula": "TaRhP", "space_group": "Pnma", "property": "Raman spectrum", "method": {"name": "harmonic modes at Γ, from force constants by perturbation theory in r²SCAN", "program": "The DFT code, with our own scripts for the modes and their symmetries", "known_error": "In our tests on 8 metals, half of 23 measured Raman lines were met within 2.1%, but three were 13 to 15% off."}, "notes": ["Only a few kinds of bond are examined in naming a mode's motion, so it may also stretch others.", "The lines' areas aren't calculated.", "The k-points can move a metal's low modes far: in our tests a denser mesh raised one by half in one metal, and made a large imaginary one real in another.", "Wavevectors q are in the reciprocal axes of the conventional cell.", "The values leave out spin–orbit coupling."], "caution": "Some of these results are doubtful; see the notes after them.", "structure": {"cell": {"a": 6.318, "b": 3.73, "c": 7.161}, "sites": [["Ta", "4c", 0.0302, 0.25, 0.1655], ["Rh", "4c", 0.1495, 0.25, 0.5629], ["P", "4c", 0.265, 0.25, 0.8729]], "relaxed_in": "r²SCAN", "starting_structure": "a calculated one from the Materials Project"}, "values": {"lines_allowed_by_symmetry": 18, "strongest_line_cm-1": null, "strongest_line_percent_of_area": null, "strongest_line_efficiency_1e-9_per_cm_per_sr": null, "total_efficiency_1e-9_per_cm_per_sr": null, "lines": [{"frequency_cm-1": 48, "symmetry": "B2g", "kinetic_energy_and_motion": "Ta 52%, Rh 43%"}, {"frequency_cm-1": 78, "symmetry": "B1g", "kinetic_energy_and_motion": "Ta 68%, Rh 31%"}, {"frequency_cm-1": 103, "symmetry": "B3g", "kinetic_energy_and_motion": "Ta 87%"}, {"frequency_cm-1": 106, "symmetry": "Ag", "kinetic_energy_and_motion": "Ta 55%, Rh 41%"}, {"frequency_cm-1": 117, "symmetry": "B2g", "kinetic_energy_and_motion": "Ta 90%"}, {"frequency_cm-1": 128, "symmetry": "Ag", "kinetic_energy_and_motion": "Ta 81%"}, {"frequency_cm-1": 143, "symmetry": "Ag", "kinetic_energy_and_motion": "Rh 60%, Ta 31%"}, {"frequency_cm-1": 151, "symmetry": "B2g", "kinetic_energy_and_motion": "Rh 77%, Ta 17%"}, {"frequency_cm-1": 153, "symmetry": "B1g", "kinetic_energy_and_motion": "Rh 56%, Ta 29%"}, {"frequency_cm-1": 167, "symmetry": "B3g", "kinetic_energy_and_motion": "Rh 77%"}, {"frequency_cm-1": 177, "symmetry": "B2g", "kinetic_energy_and_motion": "Rh 61%, Ta 37%"}, {"frequency_cm-1": 186, "symmetry": "Ag", "kinetic_energy_and_motion": "Rh 68%, Ta 24%"}, {"frequency_cm-1": 298, "symmetry": "Ag", "kinetic_energy_and_motion": "P 83%; stretches Rh–P"}, {"frequency_cm-1": 318, "symmetry": "B2g", "kinetic_energy_and_motion": "P 87%; stretches Rh–P"}, {"frequency_cm-1": 343, "symmetry": "B3g", "kinetic_energy_and_motion": "P 89%; stretches Rh–P"}, {"frequency_cm-1": 348, "symmetry": "B1g", "kinetic_energy_and_motion": "P 85%; stretches Rh–P"}, {"frequency_cm-1": 372, "symmetry": "Ag", "kinetic_energy_and_motion": "P 91%; stretches Rh–P"}, {"frequency_cm-1": 403, "symmetry": "B2g", "kinetic_energy_and_motion": "P 97%; stretches Rh–P"}], "optical_modes_by_where_symmetry_allows_them": {"Raman": "6Ag + 3B1g + 6B2g + 3B3g", "infrared": "5B1u + 2B2u + 5B3u", "neither Raman nor infrared": "3Au"}}, "ground_state": {"method": "r²SCAN", "program": "dft", "energy_above_hull_meV_per_atom": 32, "magnetic_order": "none"}, "notes_on_the_results": {"notes": ["In frozen waves, with the same functional and other k-points, the mode nearest to the one at 48 cm⁻¹ lies at 58, so that frequency is doubtful.", "In r²SCAN the crystal has no gap, so any laser would be in resonance.", "Its harmonic spectrum, by frozen waves, has a mode of 51i cm⁻¹ at q = (1/2, 1/2, 0), so the crystal may distort at 0 K, and all of this is for the undistorted structure."]}, "run_times": {"this_property": ["r²SCAN DFPT Γ-point phonons with their ground state (12 atoms, 540 k-points): 20 min on 16 vCPUs (AMD EPYC)."]}}